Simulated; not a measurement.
{"step": "Co(iPr-amd)2* → Co(CH3CH(CH2)NC(CH3)NCH(CH3)CH3)(iPr-amd)* + H*", "abbreviations": {"iPr-amd": "N,N'-diisopropylacetamidinate, C8H17N2"}, "face": "Co(0001)", "about": "Part of a network of reactions for the thermal atomic layer deposition of Co on itself. The slab was cut from the crystal at rev-vdW-DF2's lattice (a = 2.478, c = 4.003 Å), and is 6.0 Å thick, with its lowest 50% of atoms held. It's a magnet in rev-vdW-DF2, with up to 1.7 μB on an atom, and the learned potentials that proposed its structures take no spin. In rev-vdW-DF2's tests of this slab with Cl, CO and an adatom, a finer k-mesh than the energies' moved an energy of adsorption by up to 0.02 eV (1.2%), a wider cell (where the site was the same) by 0.01 eV (0.7%), and more held layers by 0.02 eV (0.9%), where the percentages are of those energies' mean size. r²SCAN+rVV10 makes the clean slab a stronger magnet than rev-vdW-DF2 does (1.80 μB an atom against 1.67), and can stand apart on it: counted from CH₄ and H₂, it puts a C atom 0.67 eV higher, against at most 0.13 on the pure metals without spin.", "method": "Plane-wave PAW DFT in our DFT code. rev-vdW-DF2 made the structures and vibrations, from starts that learned potentials proposed, and r²SCAN+rVV10, optB88-vdW and RPBE are single points on those structures. optB88-vdW is close kin to rev-vdW-DF2, so their agreement shows little, and RPBE has no dispersion, so it binds large fragments too weakly. A star marks what is adsorbed. Each fragment is alone in its cell on a clean face, where a film that grows is crowded and rough. Energies are electronic, with no zero-point energy unless they say so. The slab is Co100, with its lowest 50 atoms held, in a cell of 1.33 nm² by 25 Å, with a dipole correction. Its k-mesh is 2×2 shifted for structures and 2×2 shifted for energies, which are extrapolated from a Gaussian smearing of 0.2 eV. Each energy had a search for lower electronic states. rev-vdW-DF2's also tested for a magnet, and the other methods have spin only where it found one. Wavenumbers are with the slab held still, so by the reduced mass the stretch of a bond to one of its atoms is too low, by up to about half where that atom is much the lighter. Reactants and products are each at their lowest found, and apart, from runs that aren't among those timed here. For a metal complex that any cycle doses, a whole silane, H2, O2, O3 and N2O, that is only among the forms in which it lands from the gas. Free molecules and solids were relaxed in rev-vdW-DF2 too, in cells and meshes of their own, and each method has one cutoff for them and the slab. Atoms count as bonded within 1.22 times the sum of their covalent radii plus 0.1 Å, and hollows of different stacking aren't told apart.", "search": "The learned potential PET-MAD began 18 scans and 40 guesses with the bonds half made, and refined the lowest, which it also tried at 24 other places. Another learned potential climbed from 32 copies of the lowest tops. DFT tried 4 of the lowest paths, and a lower one may exist. Moves between sites and conformers are taken to be faster than the step. One calculator jumped between all these structures, which is the likely cause of any warning on its trajectory's energy.", "known_errors": ["Against 15 barriers of small molecules on Ru, Rh, Ir and NiAl, derived from measurements (three are those of functionals that match molecular beams, one of them RPBE), the mean absolute error was 0.41 eV (46% of the mean size) in rev-vdW-DF2, 0.50 (55%) in r²SCAN+rVV10, 0.35 (39%) in optB88-vdW and 0.16 (18%) in RPBE. On average rev-vdW-DF2 put the 7 from the gas 0.56 eV (77%) too low, the 5 splittings on the surface 0.29 eV (31%) too low and the 3 recombinations 0.28 eV (22%) too high. In rev-vdW-DF2, 29 differences between them of over 0.2 eV (0.87 on average) were 58% off, and 86% had the right sign. So rev-vdW-DF2 missed our pass mark (0.2 eV and 25%, with differences under 50% off and 85% right in sign). RPBE met it. Trends between faces are barely tested. No measured case had a halogen, a precursor or a large ligand, or was on Mo or a silicide.", "In all 26 whole reactions that were checked against tabulated enthalpies (of metal halides, carbonyls and RuO₄), all four methods put the way from the gaseous precursor to the film too far uphill, by a mean 1.6 to 1.9 eV a molecule (47% to 57% of the mean size). Their spread doesn't show this error, and how it's shared among the steps is unknown.", "A random 162 steps were searched again on PET-MAD alone, about three times as hard and from another seed. In rev-vdW-DF2 its top was over 0.1 eV lower (about 14% of a typical barrier) in 24, and that much higher in 11. Only 10 of the lower ones were converged saddles that lead to the products, and those were at most 0.5 eV lower.", "As a test of the program alone, VASP made r²SCAN+rVV10 single points on the same structures for 1099 steps of smaller fragments without spin. Its barriers differed from our DFT code's by a mean 0.004 eV (0.6% of their mean size), and by at most 0.03."], "outcome": "The top is a saddle that was converged on DFT's forces, with a negative curvature along its mode. DFT relaxations from its two sides gave the structures before and after it. Those could stop at 0.05 eV/Å, so either may be a shelf and no true minimum.", "top_above_the_reactants_eV": {"rev-vdW-DF2": 0.87, "r²SCAN+rVV10": 1.16, "optB88-vdW": 1.03, "RPBE": 1.54, "range": "0.67 eV, 58% of their mean size (0.29 eV without RPBE)"}, "top_above_the_free_molecule_eV": {"rev-vdW-DF2": -2.16, "r²SCAN+rVV10": -1.95, "optB88-vdW": -2.19, "RPBE": 2.82, "range": "5.01 eV, 220% of their mean size (0.24 eV without RPBE)", "signs": "differ, but only by RPBE's"}, "reaction_energy_eV": {"rev-vdW-DF2": -0.93, "r²SCAN+rVV10": -0.93, "optB88-vdW": -0.76, "RPBE": -0.38, "range": "0.55 eV, 73% of their mean size (0.17 eV without RPBE)", "signs": "agree"}, "rates": {"about": "By transition-state theory, at kT/h over the highest in free energy of the top and the two sides, with no tunnelling, diffusion or count of equivalent paths. Where two fragments meet, a constant is per site, and is to be multiplied by both coverages. The adsorbate's atoms vibrate harmonically on a rigid slab, with imaginary modes and those under 50 cm⁻¹ raised to that, which understates the entropy of what is loosely bound.", "°C": [200, 300, 400], "forward": {"rev-vdW-DF2_zero_point_change_to_the_top_eV": -0.12, "rev-vdW-DF2_prefactor_over_the_top_at_300_°C_per_s": "6.6e+10", "log10_rate_constant_per_s": {"rev-vdW-DF2": [2.9, 4.3, 5.2], "r²SCAN+rVV10": [-0.2, 1.7, 3.1], "optB88-vdW": [1.1, 2.8, 4.0], "RPBE": [-4.3, -1.6, 0.2], "range": [7.2, 5.9, 5.0], "range_without_RPBE": [3.1, 2.6, 2.1]}}, "backward": {"rev-vdW-DF2_zero_point_change_to_the_top_eV": 0.03, "rev-vdW-DF2_prefactor_over_the_top_at_300_°C_per_s": "9.7e+11", "log10_rate_constant_per_s": {"rev-vdW-DF2": [-7.5, -4.1, -1.7], "r²SCAN+rVV10": [-10.6, -6.6, -3.9], "optB88-vdW": [-7.5, -4.1, -1.7], "RPBE": [-8.7, -5.1, -2.6], "range": [3.1, 2.5, 2.2], "range_without_RPBE": [3.1, 2.5, 2.2]}}, "from_the_gas": {"about": "Of an ideal gas that is trapped at every collision, and then either leaves or takes this step, on 15 sites a nm².", "collisions_per_site_and_s_at_10_Pa": [4400.0, 4000.0, 3700.0], "log10_chance_per_collision": {"rev-vdW-DF2": [0.0, 0.0, 0.0], "r²SCAN+rVV10": [0.0, 0.0, 0.0], "optB88-vdW": [0.0, 0.0, 0.0], "RPBE": [-39.4, -34.4, -30.8], "range": [39.4, 34.4, 30.8], "range_without_RPBE": [0.0, 0.0, 0.0]}}}, "in_rev-vdW-DF2": {"apart": {"Co(iPr-amd)2*": "Co to 3 Co; N to 1 Co (×3)", "Co(CH3CH(CH2)NC(CH3)NCH(CH3)CH3)(iPr-amd)*": "Co to 4 Co; C to 2 Co; H to 1 Co; N to 1 Co (×4)", "H*": "H to 3 Co"}, "along_the_path": {"before": {"eV_against_the_top_on_the_structures_mesh": -0.62, "parting_C10–H11_Å": 1.11, "bonded": "Co to 3 Co; C to 1 Co; N to 1 Co (×3)"}, "top": {"eV_against_the_top_on_the_structures_mesh": 0.0, "parting_C10–H11_Å": 1.52, "bonded": "Co to 3 Co; C to 1 Co (×2); N to 1 Co (×3); H to 1 Co"}, "after": {"eV_against_the_top_on_the_structures_mesh": -0.45, "parting_C10–H11_Å": 2.38, "bonded": "Co to 3 Co; C to 1 Co (×2); N to 1 Co (×3); H to 3 Co"}}, "at_the_top": {"bonds_to_the_slab_Å": {"Co1–Co(s)": [2.43, 2.65, 2.74], "C6–Co(s)": [2.1], "N7–Co(s)": [1.97], "C10–Co(s)": [2.14], "H11–Co(s)": [1.56], "N18–Co(s)": [2.0], "N34–Co(s)": [2.04]}, "own_bonds_Å": {"C2–C6": 1.51, "Co1–N7": 1.95, "C6–N7": 1.44, "N7–C8": 1.49, "C8–C10": 1.52, "C8–C14": 1.54, "Co1–N18": 1.99, "C6–N18": 1.4, "N18–C19": 1.49, "C19–C21": 1.53, "C19–C25": 1.53, "C29–C33": 1.5, "Co1–N34": 2.0, "C33–N34": 1.4, "N34–C35": 1.5, "C35–C37": 1.53, "C35–C41": 1.53, "Co1–N45": 2.01, "C33–N45": 1.31, "N45–C46": 1.48, "C46–C48": 1.52, "C46–C52": 1.53}, "bader_charge_e": -0.68, "bader_charges_e": {"Co1": 0.76, "C2": 0.01, "C6": 0.57, "N7": -0.99, "C8": 0.34, "C10": -0.17, "C14": 0.01, "N18": -1.03, "C19": 0.34, "C21": 0.01, "C25": 0.01, "C29": -0.0, "C33": 0.93, "N34": -1.03, "C35": 0.32, "C37": 0.01, "C41": -0.0, "N45": -1.12, "C46": 0.33, "C48": 0.01, "C52": 0.02}, "work_function_eV": {"clean": 5.22, "with_it": 3.25}, "d_band_centre_of_the_bonded_atoms_when_clean_eV": -1.39, "moment_of_the_cell_μB": {"clean": 165.6, "with_it": 164.39}, "largest_move_of_a_slab_atom_Å": 0.32, "wavenumbers_cm-1": "927i 52 54 75 81 97 105 114 123 131 135 139 149 160 165 169 182 189 204 207 212 217 223 232 238 250 262 268 273 273 290 291 299 302 311 324 331 355 357 365 378 386 393 412 418 436 448 490 505 534 537 556 593 608 647 660 722 754 767 767 804 850 858 876 889 893 896 908 920 922 935 937 956 967 980 994 995 1008 1026 1082 1086 1089 1097 1105 1108 1120 1124 1134 1136 1155 1158 1189 1236 1252 1258 1269 1289 1291 1317 1327 1331 1335 1339 1343 1345 1350 1352 1353 1360 1361 1369 1374 1393 1397 1398 1404 1405 1413 1414 1427 1431 1433 1437 1441 1444 1446 1448 1452 1454 1461 1522 1721 2828 2852 2854 2859 2887 2914 2914 2917 2921 2934 2940 2947 2949 2962 2968 2971 2971 2979 2985 2997 2999 3001 3005 3008 3010 3010 3014 3015 3017 3021 3029 3036 3037", "structure_Å": "Co1 0.00 0.00 2.20; C2 3.82 -0.18 2.84; H3 4.49 0.62 2.50; H4 4.31 -1.13 2.59; H5 3.72 -0.10 3.93; C6 2.48 -0.06 2.15; N7 1.55 -1.16 2.04; C8 1.75 -2.41 2.82; H9 0.76 -2.89 2.78; C10 2.71 -3.42 2.18; H11 2.15 -4.45 1.21; H12 3.76 -3.07 2.17; H13 2.72 -4.31 2.84; C14 2.12 -2.22 4.31; H15 3.20 -2.18 4.46; H16 1.68 -1.30 4.73; H17 1.73 -3.07 4.89; N18 1.67 1.07 2.21; C19 1.88 2.21 3.15; H20 1.20 2.98 2.77; C21 3.27 2.85 3.21; H22 3.16 3.86 3.64; H23 3.72 2.97 2.21; H24 3.98 2.29 3.84; C25 1.44 1.79 4.56; H26 1.41 2.67 5.22; H27 2.16 1.07 5.00; H28 0.45 1.33 4.55; C29 -3.83 -0.20 3.16; H30 -4.33 -0.93 2.50; H31 -4.34 0.76 3.04; H32 -3.95 -0.54 4.20; C33 -2.38 -0.09 2.79; N34 -1.62 -1.17 2.30; C35 -1.68 -2.41 3.13; H36 -0.95 -3.08 2.64; C37 -1.26 -2.12 4.57; H38 -0.37 -1.49 4.61; H39 -2.07 -1.61 5.12; H40 -1.05 -3.06 5.10; C41 -3.00 -3.20 3.13; H42 -3.76 -2.76 3.79; H43 -2.79 -4.22 3.47; H44 -3.44 -3.28 2.11; N45 -1.62 0.97 2.89; C46 -2.20 2.23 3.41; H47 -3.14 2.41 2.84; C48 -1.31 3.44 3.19; H49 -0.88 3.46 2.17; H50 -1.91 4.36 3.29; H51 -0.49 3.49 3.91; C52 -2.52 2.12 4.91; H53 -2.93 3.08 5.27; H54 -3.26 1.34 5.13; H55 -1.61 1.91 5.48; Co(s) -1.49 -1.23 0.26; Co(s) -0.21 0.96 -0.02; Co(s) 1.07 -1.27 0.13; Co(s) 2.30 0.95 0.32; Co(s) 2.32 -3.39 0.08"}}, "notes": ["Whatever has over nine atoms other than H is in a wider cell than the rest. Each energy is taken against its own cell's clean slab.", "In RPBE the reactant lies above the free molecule at this structure, so that method's rates here mean little."], "doubts": ["Some of these results are doubtful; see the notes after them."], "notes_on_the_results": {"doubts": ["Co(CH3CH(CH2)NC(CH3)NCH(CH3)CH3)(iPr-amd)* changes the cell's moment by +0.5 μB in rev-vdW-DF2, but by +2.9 in r²SCAN+rVV10, so their magnetic states may differ.", "The top changes the cell's moment by -1.2 μB in rev-vdW-DF2, but by +1.0 in r²SCAN+rVV10, so their magnetic states may differ.", "Each method takes the free molecule at its own lowest spin, with 1 unpaired electron in rev-vdW-DF2, but 3 in r²SCAN+rVV10 and 3 in RPBE. On the surface they all began from rev-vdW-DF2's spin, so one that favours another may bind it too weakly, by up to several tenths of an eV."]}, "run_times": ["a search for a fragment's poses with the learned potential PET-MAD (155 atoms): 2,912 s on 16 vCPUs (AMD EPYC).", "a search for a step's saddles with the learned potential PET-MAD (155 atoms): 1,198 s on 16 vCPUs (Intel Xeon).", "rev-vdW-DF2 search for a saddle and its ends in our DFT code, with the learned potential PET-MAD choosing the steps, 2 runs (155 atoms): 1,497 to 4,564 s each on 16 vCPUs (AMD EPYC, Intel Xeon).", "rev-vdW-DF2 relaxation of a slab in our DFT code (100 atoms): 225 s on 16 vCPUs (AMD EPYC).", "rev-vdW-DF2 single point on a slab in our DFT code, with a search for lower electronic states, 3 runs (100 to 155 atoms): 464 to 685 s each on 16 vCPUs (Intel Xeon).", "r²SCAN+rVV10 single point on a slab in our DFT code, with a search for lower electronic states, 2 runs (100 to 155 atoms): 836 to 1,579 s each on 16 vCPUs (Intel Xeon).", "optB88-vdW single point on a slab in our DFT code, with a search for lower electronic states, 2 runs (100 to 155 atoms): 289 to 389 s each on 16 vCPUs (AMD EPYC).", "RPBE single point on a slab in our DFT code, with a search for lower electronic states, 2 runs (100 to 155 atoms): 297 to 603 s each on 16 vCPUs (AMD EPYC, Intel Xeon).", "searches for saddles and their ends with a learned potential, and not DFT (155 atoms): 25 s on one shared H100.", "rev-vdW-DF2 force constants of an adsorbate by finite differences in our DFT code, 10 runs (155 atoms): 1,845 to 4,657 s each on 16 vCPUs (AMD EPYC, Intel Xeon)."]}